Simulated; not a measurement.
{"formula": "LaBiV2O8", "space_group": "I-4m2", "property": "large polarons", "method": {"name": "r²SCAN, by Fröhlich's model and Feynman's solution of it, from the band masses, the Born charges and the vibrations at Γ", "program": "dft", "known_error": "In our tests on six simple semiconductors and halides, the electrons' coupling lay within 20% of the value that follows from measurements in five (listed by Devreese, arXiv:cond-mat/0004497) and was half of it in CuCl (whose measured phonon we took from memory), and holes, edges of d or f bands and compounds of Pb, Bi or Po weren't tested."}, "notes": ["Spin–orbit coupling is left out. Where an edge is made of the levels of Bi, other than s levels, it can change that carrier's mass severalfold, and the other values change with the mass.", "Masses are in electron masses, at the polar phonons' energy from each band edge, and α is the Fröhlich coupling. The model leaves out short-range forces, which can trap a carrier whatever its α.", "Here k is in the reciprocal vectors of the cell that is given.", "The remaining notes are on the crystal's structure and ground state.", "With spin–orbit coupling a gap in r²SCAN is usually too narrow, so it needn't be nearer the real one than the gap without."], "caution": "Some of these results are doubtful; see the notes after them.", "structure": {"cell": {"a": 7.389, "c": 6.494}, "sites": [["La", "2a", 0, 0, 0], ["Bi", "2c", 0, 0.5, 0.25], ["V", "2b", 0, 0, 0.5], ["V", "2d", 0, 0.5, 0.75], ["O", "8i", 0.1804, 0, 0.6656], ["O", "8i", 0.323, 0, 0.0799]], "relaxed_in": "r²SCAN", "starting_structure": "a calculated one from the Materials Project"}, "values": {"electron_frohlich_coupling": null, "electron_polaron_binding_meV": null, "electron_polaron_mass_m_e": null, "hole_frohlich_coupling": 5.13, "hole_polaron_binding_meV": 238, "hole_polaron_mass_m_e": 7.7, "mean_longitudinal_polar_phonon_meV": 43}, "ground_state": {"method": "r²SCAN", "program": "dft", "energy_above_hull_meV_per_atom": 7, "magnetic_order": "none"}, "notes_on_the_results": {"notes": ["ε∞ is 4.59 and ε₀ is 44.4, and 1/ε∞ − 1/ε₀, as a mean over directions, is 0.196. The longitudinal polar modes that screen most lie between 14 and 114 meV. One mean stands for them only roughly.", "Electrons, at Γ: the conductivity mass is 1.7, and α uses ⟨√m⟩² = 1.7. Summed over the polar modes, α is 4.93, and with a mean phonon of 43 meV the length √(ħ/2mω) is 7.1 Å. The polaron is bound by 230 meV, and its mass is 6.6. None of these numbers for the electrons counts as a value, since in r²SCAN another valley at a point near k = (0, 0, 0.54), or a flat stretch of the band, lies within 0.05 eV of their edge, and the model leaves that out.", "Holes, at the zone-boundary point k = (0.5, 0.5, 0.5): the conductivity mass is 1.7, and α uses ⟨√m⟩² = 1.8. Summed over the polar modes, α is 5.13, and with a mean phonon of 43 meV the length √(ħ/2mω) is 7.0 Å. The polaron is bound by 238 meV, and its mass is 7.7.", "Each band within 0.12 eV of an edge is calculated out to 0.4 Å⁻¹ from it, and interpolated smoothly between the calculated directions. The conductivity mass is from the carriers' mean squared speed in those bands, by Boltzmann's weights. Their kT is set to two fifths of the phonons' energy, so that a parabolic band's current would be carried at that energy.", "For the coupling and the range of masses, a band is taken as a parabola in each direction, which understates α and the polaron's mass where it flattens further out. Where it doesn't reach the phonons' energy, the parabola is fitted where it comes nearest to that, and is rough. In the coupling, a split-off band counts by its Boltzmann factor at 300 K, or is left out if it's over 0.04 eV away and flat in some direction. A polaron's mass is the conductivity mass times the factor that Feynman's whole solution gives for the ellipsoid that best fits its band.", "The remaining notes are on the crystal's structure and ground state.", "Without spin–orbit coupling, a wide gap in r²SCAN of an oxide of Bi is typically within about 10% of the measured edge of absorption."]}, "run_times": {"this_property": ["r²SCAN DFPT Γ-point phonons, permittivity and Born charges with their ground state (12 atoms, 45 k-points, further k-points of its own for the field's response): 19 s on 16 vCPUs (AMD EPYC).", "r²SCAN DFPT Γ-point phonons with their ground state (12 atoms, 192 k-points): 55 s on 16 vCPUs (AMD EPYC).", "r²SCAN single point with band energies, 5 runs (12 atoms, 45 k-points): from 7 s (bands at 5 k-points) to 14 s (bands at 49 k-points) on 4 vCPUs (AMD EPYC), summing to 51 s.", "Together these used 23 vCPU-minutes."]}}